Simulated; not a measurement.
{"formula": "YRh3", "space_group": "P6_3/mmc", "property": "plasma frequency and Fermi velocity", "method": {"name": "r²SCAN", "program": "The DFT code and BoltzTraP2 26.3.1", "known_error": "In our tests on 28 metals, its plasma frequencies missed the measured ones by 13% in the median and were mostly too high, most of all in the magnets Fe and FeSn, at 1.7 and 2.6 times the measured."}, "notes": ["BoltzTraP2 interpolated the bands from 14416 irreducible k-points. The sums over the Fermi surface are at 300 K, without spin–orbit coupling. The plasma frequency is Drude's, unscreened. All electrons are taken to have one mean free path λ, which isn't calculated. Correlations that make electrons heavier are left out."], "caution": "Some of these results are doubtful; see the notes after them.", "values": {"plasma_frequency_eV": 3.78, "rms_fermi_velocity_1e5_m_per_s": 3.49, "resistivity_times_mean_free_path_1e-16_ohm_m2": 13.0, "lowest_plasma_frequency_eV": 3.21, "highest_plasma_frequency_eV": 4.03, "resistivity_times_mean_free_path_along_best_axis_1e-16_ohm_m2": 11.8, "resistivity_times_mean_free_path_along_worst_axis_1e-16_ohm_m2": 16.4}, "structure": {"cell": {"a": 5.223, "c": 17.369}, "sites": [["Y", "2c", "1/3", "2/3", 0.25], ["Y", "4f", "1/3", "2/3", 0.0422], ["Rh", "2a", 0, 0, 0], ["Rh", "2b", 0, 0, 0.25], ["Rh", "2d", "1/3", "2/3", 0.75], ["Rh", "12k", 0.1672, 0.3344, 0.6265]], "relaxed_in": "r²SCAN", "starting_structure": "a calculated one from the Materials Project"}, "ground_state": {"method": "r²SCAN", "program": "dft", "energy_above_hull_meV_per_atom": 0, "magnetic_order": "none"}, "notes_on_the_results": {"notes": ["The plasma frequency is 4.03 eV in the ab plane and 3.21 along c, with a root mean square of 3.78. On their own k-mesh, these sums have 0.77 states per eV and atom at the Fermi level.", "The resistivity times λ is 11.8 × 10⁻¹⁶ Ω m² in the ab plane and 16.4 along c, with a harmonic mean of 13.0.", "These figures aren't quite converged: between the two densest k-meshes that were used, the lowest, the middle and the highest plasma frequency differ by 0.18, 0.00 and 0.00 eV, and their root mean square by 1%.", "The remaining notes are on the crystal's structure and ground state.", "Learned potentials relaxed some other structures of this formula and put them higher, and DFT didn't calculate them, so one may still be lower."]}, "run_times": {"this_property": ["r²SCAN single point with band energies, 60 runs (24 atoms, 192 k-points): from 13 s (bands at 24 k-points) to 2.0 min (bands at 320 k-points) on 16 vCPUs (AMD EPYC), summing to 75 min.", "BoltzTraP2, band interpolation and Boltzmann transport, 6 runs (24 atoms, 19 bands): from 3 s (63 irreducible k-points) to 44 s (1,872 irreducible k-points) on 4 vCPUs (Intel Xeon), summing to 70 s.", "BoltzTraP2, band interpolation and Boltzmann transport, 2 runs (24 atoms, 19 bands): 3.1 min (5,472 irreducible k-points) and 20 min (14,416 irreducible k-points) on 32 vCPUs.", "Together these used 33 vCPU-hours."]}}